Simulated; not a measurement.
{"material": "Cmcm CaAg(010) on I4/mmm Pt₂Si(101)", "family": "joints between two conductors", "design": {"substrate": "Pt2Si", "film": "CaAg", "fit": 1}, "method": "One abrupt interface between two stoichiometric slabs in vacuum, at 0 K, with the film strained to the substrate. Indices are on the axes of each space group's standard setting. Each crystal was relaxed beforehand in r²SCAN+rVV10 in VASP. The learned potential PET-MAD ranked its faces and endings, and with D3 chose the arrangement, and but for magnetic metals and some other magnets set the film's thinning and inner displacements and each slab's far face, which DFT holds as they are. r²SCAN+rVV10 in our DFT code (PAW, 480 eV, dipole correction) relaxed up to 6 Å on each side of the interface, and the same atoms of each slab alone, for up to three pairs of endings. The values are those of the pair with the highest work of separation less the cost of its two cuts, which is the potential's less what the bare slabs gain in DFT.", "check_against_measurements": {"summary": "The works were compared with published values for 30 pairs. The 6 pairs of solid elements, whose values rest on estimated surface energies, were 0.27 J/m² off (root mean square), but the 24 of a metal on a carbide, nitride or boride, mostly measured as liquid drops and then raised by 28% (the median by which the solid metals' calculated surface energies exceed their liquids' measured surface tensions), were 1.3 J/m² too high on average, and their differences hardly beat predicting none (1.15 against 1.26 J/m²). The work functions of 41 faces, nearly all of elements, were 0.31 eV off, and 0.11 eV too low on average. Works between other compounds, and the distance, are unchecked. About a fifth of the library was added after this comparison: most of its magnets, ordered alloys and semimetals, every crystal of over 24 atoms, and those with Pr, Nd or a noble gas.", "properties": {"work of separation": {"bar": "missed, with an error in a change of 1.18 J/m², against a bar of 0.45 and 1.44 for predicting no change", "least_change_taken_as_resolved": "1.45 J/m²"}, "contact potential": {"bar": "missed, with an error in a change of 0.41 eV, against a bar of 0.30 and 0.82 for predicting no change", "least_change_taken_as_resolved": "0.45 eV"}}}, "warnings": ["Nothing tests how far the two crystals would react in time, or whether this interface could be grown. Other faces, endings or oxygen contents can give very different values."], "substrate": {"formula": "Pt2Si", "space_group": "I4/mmm", "lattice_lengths_A": [3.938, 3.938, 5.954], "face": "(101)", "cells_in_the_ending": 1, "outer_planes_before_relaxing": "Pt, Si at 0.8 Å, Pt at 1.6 Å", "on_the_relaxed_bare_face": "each element's outermost atom lies at a depth of 0.0 Å for Pt and 0.5 Å for Si", "bare_work_function_eV": 5.07}, "film": {"formula": "CaAg", "space_group": "Cmcm", "lattice_lengths_A": [3.979, 11.276, 4.695], "face": "(010)", "cells_in_the_ending": 1, "outer_planes_before_relaxing": "Ca, Ag at 0.8 Å, Ag at 2.4 Å", "on_the_relaxed_bare_face": "each element's outermost atom lies at a depth of 0.0 Å for Ca and 0.7 Å for Ag", "note": "The lattice lengths are the unstrained crystal's, and the bare levels the strained film's.", "bare_work_function_eV": 2.75}, "fit": "3 cells of CaAg(010) on 4 of Pt₂Si(101), with [100] along [010], in 56.2 Å² and 84 atoms; the film is strained by +1.4% and −1.0% in the plane and −0.1% along its normal", "values": {"work_of_separation_J_per_m2": 2.28, "shortest_distance_across_A": 2.65, "contact_potential_eV": -2.32}, "standard_errors": {}, "definitions": {"work_of_separation_J_per_m2": "The energy to part the interface into two relaxed slabs, with the film still strained.", "shortest_distance_across_A": "The shortest distance between an atom of the substrate and one of the film.", "contact_potential_eV": "The film's work function less the substrate's, on the bare faces that join."}, "search": ["the learned potential PET-MAD, with D3's dispersion, relaxed 32 placings, and has a work of separation of 2.49 J/m² for this one", "Pt₂Si ends, before relaxing and in one cell of its face, in Pt, Si at 0.8 Å, Pt at 1.6 Å", "CaAg ends, before relaxing and in one cell of its face, in Ca, Ag at 0.8 Å, Ag at 2.4 Å"], "other_endings": [], "bonding": "shortest distance across 2.65 Å (Ca–Pt, the film's atom first); contacts within 1.17 times their covalent radii and 0.7 Å of both atoms' shortest: Ca–Pt 14.2 per nm² at 2.65–3.38 Å, Ag–Pt 7.1 per nm² at 2.86–3.00 Å, Ca–Si 5.3 per nm² at 2.90–3.33 Å", "structure": {"cell_A": [[3.938, 0.0, 0.0], [0.0, 14.278, 0.0], [0.0, 0.0, 40.96]], "symbols": "Pt Si Pt Pt Si Pt Pt Si Pt Pt Si Pt Pt Si Pt Pt Si Pt Pt Si Pt Pt Si Pt Pt Si Pt Pt Si Pt Pt Si Pt Pt Si Pt Pt Si Pt Pt Si Pt Pt Si Pt Pt Si Pt Ca Ag Ag Ca Ca Ag Ag Ca Ca Ag Ag Ca Ca Ag Ag Ca Ca Ag Ag Ca Ca Ag Ag Ca Ca Ag Ag Ca Ca Ag Ag Ca Ca Ag Ag Ca", "substrate_atoms": 48, "positions_from_the_learned_potential_A": [[1.97, 8.72, 6.81], [3.94, 7.52, 7.29], [3.94, 9.93, 8.25], [3.94, 7.56, 9.82], [3.94, 9.91, 10.66], [1.97, 8.69, 11.46], [3.94, 9.78, 13.1], [1.97, 8.56, 13.9], [0.0, 7.34, 14.76], [1.97, 8.68, 16.28], [3.93, 7.54, 17.42], [0.0, 9.83, 17.98], [3.94, 12.29, 6.81], [1.97, 11.08, 7.29], [1.97, 13.5, 8.25], [1.97, 11.13, 9.82], [1.97, 13.48, 10.66], [3.94, 12.26, 11.46], [1.97, 13.35, 13.1], [0.0, 12.17, 13.92], [1.97, 10.97, 14.69], [0.0, 12.17, 16.35], [1.97, 10.96, 17.14], [1.98, 13.25, 18.04], [1.97, 1.59, 6.81], [3.94, 0.38, 7.29], [3.94, 2.79, 8.25], [3.94, 0.42, 9.82], [3.94, 2.77, 10.66], [1.97, 1.55, 11.46], [3.94, 2.64, 13.1], [1.97, 1.42, 13.93], [0.0, 0.22, 14.77], [1.97, 1.38, 16.4], [0.01, 0.21, 17.38], [0.0, 2.61, 17.93], [3.94, 5.16, 6.81], [1.97, 3.95, 7.29], [1.97, 6.36, 8.25], [1.97, 3.99, 9.82], [1.97, 6.34, 10.66], [3.94, 5.12, 11.46], [1.97, 6.21, 13.1], [3.94, 4.98, 13.9], [1.97, 3.73, 14.72], [3.93, 4.85, 16.26], [1.97, 3.81, 17.31], [1.96, 6.24, 17.36], [2.01, 13.25, 34.15], [0.04, 10.87, 33.38], [0.04, 13.25, 31.77], [2.0, 10.87, 31.01], [0.04, 13.25, 28.6], [2.01, 10.87, 27.83], [2.01, 13.25, 26.18], [0.04, 10.87, 25.41], [1.99, 13.28, 22.91], [0.03, 10.9, 22.35], [0.02, 13.29, 20.28], [1.99, 10.89, 20.04], [2.01, 8.49, 34.15], [0.04, 6.11, 33.38], [0.04, 8.49, 31.77], [2.0, 6.11, 31.01], [0.04, 8.49, 28.6], [2.01, 6.11, 27.83], [2.01, 8.49, 26.18], [0.04, 6.11, 25.41], [2.01, 8.47, 23.01], [0.06, 6.1, 22.29], [0.04, 8.49, 20.49], [2.05, 6.07, 20.0], [2.01, 3.73, 34.15], [0.04, 1.35, 33.38], [0.04, 3.73, 31.77], [2.0, 1.35, 31.01], [0.04, 3.73, 28.6], [2.01, 1.35, 27.83], [2.01, 3.73, 26.18], [0.04, 1.35, 25.41], [2.01, 3.71, 23.02], [0.03, 1.32, 22.24], [0.04, 3.7, 20.56], [1.99, 1.4, 19.76]], "relaxed_positions_A": [[1.97, 8.72, 6.81], [3.94, 7.52, 7.29], [3.94, 9.93, 8.25], [3.94, 7.56, 9.82], [3.94, 9.91, 10.66], [1.97, 8.69, 11.46], [3.94, 9.78, 13.1], [1.97, 8.55, 13.9], [0.0, 7.35, 14.75], [1.97, 8.67, 16.28], [3.94, 7.54, 17.32], [0.0, 9.82, 17.98], [3.94, 12.29, 6.81], [1.97, 11.08, 7.29], [1.97, 13.5, 8.25], [1.97, 11.13, 9.82], [1.97, 13.48, 10.66], [3.94, 12.26, 11.46], [1.97, 13.35, 13.1], [0.0, 12.16, 13.92], [1.97, 10.97, 14.7], [0.0, 12.16, 16.36], [1.97, 10.95, 17.14], [1.97, 13.24, 18.06], [1.97, 1.59, 6.81], [3.94, 0.38, 7.29], [3.94, 2.79, 8.25], [3.94, 0.42, 9.82], [3.94, 2.77, 10.66], [1.97, 1.55, 11.46], [3.94, 2.64, 13.1], [1.97, 1.42, 13.94], [0.0, 0.22, 14.78], [1.97, 1.36, 16.4], [0.0, 0.2, 17.38], [0.0, 2.6, 17.94], [3.94, 5.16, 6.81], [1.97, 3.95, 7.29], [1.97, 6.36, 8.25], [1.97, 3.99, 9.82], [1.97, 6.34, 10.66], [3.94, 5.12, 11.46], [1.97, 6.21, 13.1], [3.94, 4.98, 13.89], [1.97, 3.72, 14.73], [3.94, 4.85, 16.26], [1.97, 3.77, 17.27], [1.97, 6.22, 17.37], [2.0, 13.24, 34.17], [0.03, 10.86, 33.4], [0.03, 13.24, 31.79], [1.99, 10.86, 31.03], [0.03, 13.24, 28.63], [2.0, 10.86, 27.85], [2.0, 13.24, 26.21], [0.03, 10.86, 25.43], [1.99, 13.26, 22.92], [0.02, 10.88, 22.34], [0.01, 13.29, 20.31], [1.98, 10.89, 20.04], [2.0, 8.48, 34.17], [0.03, 6.1, 33.4], [0.03, 8.48, 31.79], [1.99, 6.1, 31.03], [0.03, 8.48, 28.63], [2.0, 6.1, 27.85], [2.0, 8.48, 26.21], [0.03, 6.1, 25.43], [2.0, 8.45, 23.02], [0.03, 6.1, 22.29], [0.02, 8.48, 20.51], [2.01, 6.02, 20.01], [2.0, 3.72, 34.17], [0.03, 1.34, 33.4], [0.03, 3.72, 31.79], [1.99, 1.34, 31.03], [0.03, 3.72, 28.63], [2.0, 1.34, 27.85], [2.0, 3.72, 26.21], [0.03, 1.34, 25.43], [2.0, 3.73, 23.05], [0.02, 1.32, 22.25], [0.02, 3.69, 20.6], [1.98, 1.4, 19.79]], "largest_force_eV_per_A": 0.02}, "run_times": ["structure search with the learned potential PET-MAD and D3 (84 atoms): 134 s on 16 vCPUs (AMD EPYC).", "r²SCAN+rVV10 relaxation of a slab in our DFT code, 2 runs (48 to 84 atoms): 103 to 266 s each on 16 vCPUs (Intel Xeon).", "r²SCAN+rVV10 single point of a slab in our DFT code, 2 runs (48 to 84 atoms): 43 to 279 s each on 16 vCPUs (Intel Xeon).", "r²SCAN+rVV10 relaxation of a slab in our DFT code (36 atoms): 144 s on 16 vCPUs (Intel Xeon).", "r²SCAN+rVV10 single point of a slab in our DFT code (36 atoms): 125 s on 16 vCPUs (Intel Xeon)."]}